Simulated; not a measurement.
{"formula": "Nb3Te2", "space_group": "I4/mmm", "property": "phonon spectrum", "method": {"name": "harmonic phonons by finite displacements in r²SCAN+rVV10", "program": "The DFT code for the forces and phonopy 4.13 for the interpolation, with our own scripts for the force constants and sums", "known_error": "In our tests on crystals that r²SCAN makes metals without moments, the entropy at 298 K was typically 2% from the measured one and at worst 13% too low (13 crystals), the highest optical frequency at Γ, without any longitudinal shift, typically 4% and at worst 14% (14), and the zone's boundary wasn't tested."}, "notes": ["The force constants are from frozen waves at 15 distinct wavevectors, on a superlattice that is at least 14 Å across. The softest waves were calculated again with more k-points.", "The electrons are smeared by 0.15 eV, which weakens any anomaly that comes from the Fermi surface.", "The sums over the modes are given whether or not the crystal survives to each temperature, and leave out anharmonicity, thermal expansion and the electrons' part.", "The k-points can move a metal's low modes far: in our tests a denser mesh raised one by half in one metal, and made a large imaginary one real in another.", "An instability that the Fermi surface causes between the calculated wavevectors could be missed, as could a weak one to a uniform strain.", "The Debye temperature is that of a Debye spectrum with the same mean frequency, and can lie far from the usual one, which rests on the sound waves.", "The dispersion's lines are in the reciprocal axes of the conventional cell, and run from Γ up to the wave that doubles the primitive cell. A point with * is interpolated, which is least sure for the lowest branches, and can make a real mode imaginary.", "Wavevectors q are in the reciprocal axes of the conventional cell.", "The values leave out spin–orbit coupling."], "values": {"has_imaginary_modes": false, "highest_frequency_cm-1": 270, "optical_frequencies_at_gamma_cm-1": [50, 50, 131, 132, 132, 170, 170, 181, 184, 184, 198, 269], "frequencies_at_zone_boundary_cm-1": {"q = (0, 0, 1)": [15, 15, 34, 47, 47, 124, 133, 133, 168, 168, 181, 183, 183, 204, 270], "q = (1/2, 0, 1/2)": [80, 94, 98, 102, 104, 109, 138, 153, 154, 158, 182, 184, 210, 219, 255], "q = (1/2, 1/2, 0)": [100, 104, 107, 110, 112, 120, 186, 187, 190, 191, 192, 193, 195, 196, 252]}, "dispersion_cm-1": {"(ζ, 0, 0)": {"ζ = 0": [0, 0, 0, 50, 50, 131, 132, 132, 170, 170, 181, 184, 184, 198, 269], "ζ = 1/4": [49, 68, 81, 98, 101, 107, 129, 147, 163, 166, 173, 183, 186, 223, 259], "ζ = 1/2": [80, 94, 99, 102, 104, 109, 138, 153, 154, 158, 182, 184, 210, 219, 255], "ζ = 3/4": [53, 69, 79, 93, 102, 111, 129, 149, 161, 165, 172, 183, 186, 224, 259], "ζ = 1": [15, 15, 34, 47, 47, 124, 133, 133, 168, 168, 181, 183, 183, 204, 270]}, "(ζ, ζ, 0)": {"ζ = 0": [0, 0, 0, 50, 50, 131, 132, 132, 170, 170, 181, 184, 184, 198, 269], "ζ = 1/8*": [31, 50, 64, 79, 89, 107, 141, 147, 167, 170, 174, 183, 183, 215, 262], "ζ = 1/4": [75, 83, 90, 98, 120, 122, 148, 157, 161, 183, 187, 192, 193, 212, 253], "ζ = 3/8*": [102, 102, 104, 105, 122, 129, 156, 170, 178, 191, 192, 193, 196, 212, 253], "ζ = 1/2": [100, 104, 107, 110, 112, 120, 186, 187, 190, 191, 192, 193, 195, 196, 252]}, "(0, 0, ζ)": {"ζ = 0": [0, 0, 0, 50, 50, 131, 132, 132, 170, 170, 181, 184, 184, 198, 269], "ζ = 1/4*": [5, 5, 12, 49, 49, 130, 132, 132, 170, 170, 181, 184, 184, 198, 269], "ζ = 1/2": [10, 10, 23, 48, 48, 127, 133, 133, 170, 170, 181, 184, 184, 199, 269], "ζ = 3/4*": [13, 13, 31, 47, 47, 125, 133, 133, 169, 169, 181, 183, 183, 202, 270], "ζ = 1": [15, 15, 34, 47, 47, 124, 133, 133, 168, 168, 181, 183, 183, 204, 270]}}, "density_of_states": {"bin_width_cm-1": 20, "percent_of_modes": [0, 1, 2, 5, 12, 14, 8, 12, 12, 18, 6, 2, 6, 1]}, "mean_frequency_cm-1": 150, "mean_frequency_by_element_cm-1": {"Nb": 170, "Te": 119}, "debye_temperature_of_the_mean_frequency_K": 287, "widest_gap_cm-1": 26, "branch_groups": [{"branches": 14, "range_cm-1": [0, 226], "kinetic_energy_percent": {"Nb": 58, "Te": 42}}, {"branches": 1, "range_cm-1": [252, 270], "kinetic_energy_percent": {"Nb": 92}}], "zero_point_energy_meV_per_atom": 27.8, "vibrational_free_energy_meV_per_atom": {"50 K": 27, "100 K": 23, "200 K": 3, "298 K": -29, "600 K": -170, "1000 K": -416}, "vibrational_entropy_J_per_K_mol_atoms": {"50 K": 3.6, "100 K": 12.3, "200 K": 26.3, "298 K": 35.6, "600 K": 52.6, "1000 K": 65.2}, "isochoric_heat_capacity_J_per_K_mol_atoms": {"50 K": 7.9, "100 K": 17.0, "200 K": 22.5, "298 K": 23.8, "600 K": 24.6, "1000 K": 24.8}, "isochoric_specific_heat_at_298_K_J_per_g_K": 0.223, "mean_on_site_force_constant_N_per_m": {"Nb": 173, "Te": 118}, "rms_displacement_along_one_axis_at_298_K_Å": {"Nb": 0.08, "Te": 0.088}, "rms_displacement_along_one_axis_at_0_K_Å": {"Nb": 0.036, "Te": 0.036}, "rms_displacement_by_axis_at_298_K_Å": {"Nb": {"c": 0.097, "perpendicular to c": 0.07}, "Te": {"c": 0.099, "perpendicular to c": 0.082}}}, "structure": {"cell": {"a": 3.503, "c": 18.376}, "sites": [["Nb", "2a", 0, 0, 0], ["Nb", "4e", 0, 0, 0.4179], ["Te", "4e", 0, 0, 0.1623]], "relaxed_in": "r²SCAN+rVV10", "starting_structure": "a calculated one from the Open Quantum Materials Database"}, "ground_state": {"method": "r²SCAN+rVV10", "program": "dft", "energy_above_hull_meV_per_atom": 0, "magnetic_order": "none"}, "notes_on_the_results": {"notes": ["The zone's boundary is listed only where a wave doubles the cell. The softest mode there has 53% of its kinetic energy on Nb and 47% on Te, and moves the atoms mostly perpendicular to c."]}, "run_times": {"this_property": ["r²SCAN+rVV10 single point (5 atoms, 1,024 k-points): 22 s on 4 vCPUs (Intel Xeon).", "r²SCAN+rVV10 single point, 63 runs: from 11 s (5 atoms, 1,024 k-points) to 8.7 min (40 atoms, 128 k-points) on 16 vCPUs, summing to 2.6 h.", "phonopy, phonon spectrum and thermal properties from given force constants (5 atoms): 2 s on 4 vCPUs (AMD EPYC).", "phonopy, phonon density of states from given force constants (5 atoms): 2 s on 4 vCPUs (AMD EPYC).", "phonopy, phonon dispersion from given force constants (5 atoms): 1 s on 4 vCPUs (AMD EPYC).", "Together these used 41 vCPU-hours."]}}